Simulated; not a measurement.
{"formula": "HfSiO4", "space_group": "I4_1/amd", "property": "surface energy and band edges", "of": {"face": "(1 1 0)", "termination": "2 O, with HfSi at 0.86 Å beneath it as cut"}, "method": {"name": "r²SCAN on a slab, with HSE06 for the band edges that are marked so", "program": "dft", "known_error": "In our tests on ten faces, ionisation energies were on average 0.4 eV off in HSE06 and 0.8 in r²SCAN, and up to 1.1 and 1.7 too low (MgO), and seven faces' affinities 0.3 and 0.4 eV off on average, and up to 0.9 and 1.2; the surface energy is untested."}, "notes": ["The band edges are the crystal's own, and leave out the face's states in the gap.", "The cut breaks 14.4 Hf–O (2.12 Å) bonds per nm², for the two new faces together.", "The slab is bare and stoichiometric. A learned potential (PET-OMat) chose its cut and starting positions, from which r²SCAN relaxed it, with its middle held. A reconstruction may have been missed.", "The values leave out spin–orbit coupling.", "The remaining notes are on the crystal's structure and ground state.", "The gap in r²SCAN is typically 20 to 30% too narrow, by our tests."], "structure": {"origin_choice": 2, "cell": {"a": 6.582, "c": 5.971}, "sites": [["Hf", "4a", 0, 0.75, 0.125], ["Si", "4b", 0, 0.25, 0.375], ["O", "16h", 0, 0.0654, 0.1949]], "relaxed_in": "r²SCAN", "starting_structure": "a measured one from the Crystallography Open Database", "slab": {"atoms": 60, "thickness_A": 23.3, "surface_cell": {"a": 5.53, "b": 5.53, "gamma": 114.6}}}, "values": {"surface_energy_J_per_m2": 1.51, "ionisation_energy_eV": 8.6, "electron_affinity_eV": 2.6, "ionisation_energy_hse06_eV": 9.43, "electron_affinity_hse06_eV": 2.18, "gap_at_face_eV": 5.24, "filled_surface_states_above_valence_top_eV": 0.35, "empty_surface_states_below_conduction_bottom_eV": 0.4, "tensile_surface_stress_averaged_over_directions_N_per_m": 3.3, "outer_atoms_move_out_from_slab_middle_A": {"O": 0.07}}, "ground_state": {"method": "r²SCAN", "program": "dft", "energy_above_hull_meV_per_atom": 0, "magnetic_order": "none"}, "run_times": {"this_property": ["The learned potential PET-OMat, first guess at the structure, which DFT may not use (12 atoms): 11 s on 4 vCPUs (AMD EPYC).", "The learned potential PET-OMat, screening and relaxations of candidate slabs, 3 runs (at most 128 atoms): from 81 s (1 face) to 9.0 min (13 faces) on 16 vCPUs (AMD EPYC), summing to 13 min.", "r²SCAN relaxation in a fixed cell, 6 runs (9 k-points, cell with vacuum): from 28 s (48 atoms, 4 steps) to 1.9 min (72 atoms, 3 steps) on 16 vCPUs, summing to 5.7 min.", "r²SCAN single point, 4 runs (16 k-points, cell with vacuum): from 16 s (60 atoms) to 82 s (72 atoms) on 16 vCPUs (AMD EPYC), summing to 2.4 min.", "r²SCAN single point, 8 runs: from 3 s (12 atoms, 128 k-points) to 29 s (36 atoms, 16 k-points, cell with vacuum) on 4 vCPUs (AMD EPYC), summing to 2.0 min.", "r²SCAN single point with band energies, 3 runs (16 k-points, cell with vacuum): from 73 s (60 atoms, bands at 24 k-points) to 2.4 min (72 atoms, bands at 22 k-points) on 16 vCPUs (Intel Xeon), summing to 6.0 min.", "r²SCAN single point with band energies, 2 runs (12 atoms, bands at 1 k-point): 3 s (45 k-points) and 3 s (4×4×4 k-mesh) on 4 vCPUs (AMD EPYC).", "HSE06 single point with band energies (12 atoms, 45 k-points, bands at 4 k-points): 18 s on 16 vCPUs (AMD EPYC).", "HSE06 single point, 3 runs (cell with vacuum): from 3.4 min (36 atoms, 9 k-points) to 7.6 min (48 atoms, 6 k-points) on 16 vCPUs, summing to 14 min.", "Together these used 11 vCPU-hours.", "These runs were for 3 cuts of its faces together."]}}